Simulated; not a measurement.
{"formula": "Sr2CuAgN", "space_group": "P4/mmm", "property": "electric field gradients and quadrupole couplings", "method": {"name": "r²SCAN", "program": "dft", "known_error": "In our tests on 74 crystals, 83 quadrupole couplings of various elements lay typically 10% from the measured ones, and within 25% four times in five, though small ones can be far off."}, "notes": ["The gradients are for atoms at rest. Vzz is the tensor's principal value of largest size. A coupling is the size of eQVzz/h, for the isotope's tabulated quadrupole moment Q (Stone, IAEA, INDC(NDS)-0833, 2021)."], "caution": "Some of these results are doubtful; see the notes after them.", "structure": {"cell": {"a": 5.384, "c": 3.751}, "sites": [["Sr", "2e", 0, 0.5, 0.5], ["Cu", "1a", 0, 0, 0], ["Ag", "1c", 0.5, 0.5, 0], ["N", "1b", 0, 0, 0.5]], "relaxed_in": "r²SCAN", "starting_structure": "a calculated one from the Alexandria database"}, "values": {"sites": {"Sr": {"Vzz_1e21_V_per_m2": -15.2, "asymmetry": 0.32, "isotope": "87Sr", "quadrupole_coupling_size_MHz": 112, "highest_NQR_line_MHz": 18.5}, "Cu": {"Vzz_1e21_V_per_m2": -8.42, "asymmetry": 0.0, "Vzz_axis": "along c (towards a neighbouring N)", "isotope": "63Cu", "quadrupole_coupling_size_MHz": 44.8, "highest_NQR_line_MHz": 22.4}, "Ag": {"Vzz_1e21_V_per_m2": -5.02, "asymmetry": 0.0}, "N": {"Vzz_1e21_V_per_m2": 3.68, "asymmetry": 0.0, "isotope": "14N", "quadrupole_coupling_size_MHz": 1.82, "highest_NQR_line_MHz": 1.36}}}, "ground_state": {"method": "r²SCAN", "program": "dft", "energy_above_hull_meV_per_atom": 104, "magnetic_order": "none"}, "notes_on_the_results": {"notes": ["By Löwdin's projections, Cu's d orbitals hold 9.57 electrons, and dxy + dx²−y² − (dxz + dyz)/2 − dz² is +0.27, with z along the axis of Vzz. These counts move charge from anions to cations, so they compare only between sites with like neighbours, and to about 0.03 electron. A positive imbalance makes Vzz more positive, but uneven p orbitals, which aren't counted, often outweigh it.", "At Sr, Ag and N, a coarser mesh of k-points may change the gradient by up to a quarter, or by 0.04 × 10²¹ V/m² where it is small."]}, "run_times": {"this_property": ["r²SCAN single point with electric field gradients, 2 runs (5 atoms): 19 s (1,764 k-points) and 34 s (3,630 k-points) on 4 vCPUs (AMD EPYC).", "r²SCAN single point (5 atoms, 784 k-points): 13 s on 4 vCPUs (AMD EPYC).", "Together these used 4.4 vCPU-minutes."]}}